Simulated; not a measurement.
{"formula": "BaIn6Sn2", "space_group": "P4/mmm", "property": "band gap", "method": {"name": "HSE06, without phonons or spin–orbit coupling", "program": "dft", "known_error": "In our tests HSE06 closed several narrow gaps, of up to 0.3 eV, and an optical one of 0.75 eV. A zero can also be false where the real crystal has a lower symmetry."}, "notes": ["The remaining notes are on the crystal's structure and ground state.", "r²SCAN puts grey tin, the reference for Sn, about 0.1 eV per atom too far below white tin, the metal (against the real difference in Mehl et al., arXiv:2010.07168). So a metal's formation energy can be about 0.1 eV too high for each Sn atom, as our fit to measured intermetallics also finds, with a wide scatter. That changes its energy above the hull only where elemental Sn is a competing phase."], "values": {"band_gap_eV": 0.0, "band_gap_with_spin_orbit_eV": null}, "structure": {"cell": {"a": 4.781, "c": 11.642}, "sites": [["Ba", "1a", 0, 0, 0], ["In", "1b", 0, 0, 0.5], ["In", "1d", 0.5, 0.5, 0.5], ["In", "4i", 0, 0.5, 0.296], ["Sn", "2h", 0.5, 0.5, 0.1277]], "relaxed_in": "r²SCAN", "starting_structure": "a calculated one from the Alexandria database"}, "ground_state": {"method": "r²SCAN", "program": "dft", "energy_above_hull_meV_per_atom": 93, "band_gap_eV": 0.0, "band_gap_with_spin_orbit_eV": 0.0, "magnetic_order": "none"}, "notes_on_the_results": {"notes": ["HSE06 with spin–orbit coupling wasn't run, since so plain a metal would have no gap with it either."]}, "run_times": {"this_property": ["HSE06 single point with band energies (9 atoms, 64 k-points, bands at 6 k-points): 22 s on 16 vCPUs (AMD EPYC)."]}}